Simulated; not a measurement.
{"formula": "Na3Y3HfSe8", "space_group": "R-3m", "property": "effective masses", "method": {"name": "r²SCAN+rVV10 without spin–orbit coupling or phonons, as the bare bands' conductivity masses, averaged over each edge's carriers at 300 K", "program": "The DFT code and BoltzTraP2 26.3.1", "known_error": "In our tests against HSE06 with spin–orbit coupling, r²SCAN's mean masses were 8% off for the electrons of 12 semiconductors and 13% off for the holes of nine, which were mostly too light."}, "notes": ["A carrier's mass is the harmonic mean over directions.", "The distance to the next band is the least at one k-point, among the states within 0.1 eV of the edge.", "Spin–orbit coupling splits a degenerate valence top, and can make the holes' density-of-states mass lighter.", "The remaining notes are on the crystal's structure and ground state.", "The gap in r²SCAN+rVV10 is typically 20 to 30% too narrow, by our tests.", "With spin–orbit coupling a gap in r²SCAN+rVV10 is usually too narrow, so it needn't be nearer the real one than the gap without."], "structure": {"cell": {"a": 8.098, "c": 20.717}, "sites": [["Na", "9d", 0.5, 0, 0.5], ["Y", "9e", 0.5, 0, 0], ["Hf", "3a", 0, 0, 0], ["Se", "6c", 0, 0, 0.2553], ["Se", "18h", 0.1582, 0.8418, 0.0747]], "relaxed_in": "r²SCAN+rVV10", "starting_structure": "a calculated one from the Alexandria database"}, "values": {"electron_mass_mₑ": 0.65, "electron_masses_by_direction_mₑ": {"in the ab plane": 0.49, "along c": 1.9}, "electron_density_of_states_mass_mₑ": 0.7, "effective_density_of_conduction_states_at_300_K_per_cm3": 1.5e+19, "conduction_bottom_at": "Γ", "distance_to_the_next_conduction_band_eV": 0.12, "hole_mass_mₑ": 0.7, "hole_masses_by_direction_mₑ": {"in the ab plane": 0.49, "along c": 4.9}, "hole_density_of_states_mass_mₑ": 1.6, "effective_density_of_valence_states_at_300_K_per_cm3": 5.1e+19, "valence_top_at": "Γ", "distance_to_the_next_valence_band_eV": 0.0}, "ground_state": {"method": "r²SCAN+rVV10", "program": "dft", "energy_above_hull_meV_per_atom": 14, "magnetic_order": "none"}, "notes_on_the_results": {"notes": ["Two bands meet at the valence top, to within 5 meV."]}, "run_times": {"this_property": ["r²SCAN+rVV10 single point with band energies (15 atoms, 3×3×3 k-mesh, bands at 19 k-points): 25 s on 4 vCPUs (Intel Xeon).", "r²SCAN+rVV10 single point with band energies, 5 runs (15 atoms, 3×3×3 k-mesh): from 24 s (bands at 112 k-points) to 53 s (bands at 320 k-points) on 16 vCPUs (Intel Xeon), summing to 3.0 min.", "BoltzTraP2, band interpolation and Boltzmann transport (15 atoms, 6 bands, 601 irreducible k-points): 10 s on 4 vCPUs (Intel Xeon).", "Together these used 50 vCPU-minutes."]}}